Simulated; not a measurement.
{"formula": "Y5AgS8", "space_group": "I-4", "property": "large polarons", "method": {"name": "r²SCAN, by Fröhlich's model and Feynman's solution of it, from the band masses, the Born charges and the vibrations at Γ", "program": "dft", "known_error": "In our tests on six simple semiconductors and halides, the electrons' coupling lay within 20% of the value that follows from measurements in five (listed by Devreese, arXiv:cond-mat/0004497) and was half of it in CuCl (whose measured phonon we took from memory), and holes, edges of d or f bands and compounds of Pb, Bi or Po weren't tested."}, "notes": ["Masses are in electron masses, at the polar phonons' energy from each band edge, and α is the Fröhlich coupling. The model leaves out short-range forces, which can trap a carrier whatever its α.", "Here k is in the reciprocal vectors of the cell that is given.", "The remaining notes are on the crystal's structure and ground state.", "r²SCAN puts Cu's and Ag's filled d levels too high, so such a compound's gap is typically 0.6 to 1.1 eV too narrow, and can close."], "values": {"electron_frohlich_coupling": 1.92, "electron_polaron_binding_meV": 67, "electron_polaron_mass_m_e": 1.6, "hole_frohlich_coupling": 2.31, "hole_polaron_binding_meV": 82, "hole_polaron_mass_m_e": 2.4, "mean_longitudinal_polar_phonon_meV": 34}, "structure": {"cell": {"a": 8.346, "c": 8.357}, "sites": [["Ag", "2a", 0, 0, 0], ["Y", "2c", 0, 0.5, 0.25], ["Y", "8g", 0.1378, 0.2531, 0.6317], ["S", "8g", 0.0675, 0.3185, 0.9465], ["S", "8g", 0.0715, 0.1884, 0.3199]], "relaxed_in": "r²SCAN", "starting_structure": "a calculated one from the Alexandria database"}, "ground_state": {"method": "r²SCAN", "program": "dft", "energy_above_hull_meV_per_atom": 49, "magnetic_order": "none"}, "notes_on_the_results": {"notes": ["ε∞ is 7.58 and ε₀ is 24.0, and 1/ε∞ − 1/ε₀, as a mean over directions, is 0.0903. The longitudinal polar modes that screen most lie between 19 and 41 meV.", "Electrons, at Γ: the conductivity mass is 1.1, and α uses ⟨√m⟩² = 1.1. Summed over the polar modes, α is 1.92, and with a mean phonon of 34 meV the length √(ħ/2mω) is 10.1 Å. The polaron is bound by 67.2 meV, and its mass is 1.6.", "Holes, at the zone-boundary point k = (0.5, 0.5, 0): the conductivity mass is 1.3, and α uses ⟨√m⟩² = 1.6. Summed over the polar modes, α is 2.31, and with a mean phonon of 34 meV the length √(ħ/2mω) is 8.3 Å. The polaron is bound by 81.5 meV, and its mass is 2.4. With the band's anisotropy, the coupling is taken to add to the polaron's mass as α = 2.93 would in a round band. By direction and band, the masses run from about 0.69 to 7.5 or more, so one mass stands for them only roughly."]}, "run_times": {"this_property": ["r²SCAN DFPT Γ-point phonons, permittivity and Born charges with their ground state (14 atoms, 4×4×4 k-mesh, further k-points of its own for the field's response): 60 s on 16 vCPUs (Intel Xeon).", "r²SCAN single point with band energies (14 atoms, 32 k-points, bands at 49 k-points): 40 s on 4 vCPUs (Intel Xeon).", "r²SCAN single point with band energies (14 atoms, 32 k-points, bands at 91 k-points): 9 s on 16 vCPUs (AMD EPYC).", "Together these used 21 vCPU-minutes."]}}